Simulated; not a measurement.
{"series": "Core levels after a step on α-cristobalite SiO₂(101) with 4.9 single silanols per nm²: WF₆ loses one F after another, the first as it arrives from the gas", "what_changes": "the number of ligands already lost", "about": "These values are gathered from the members' own records, and the series may have further members that aren't given here. A pair of members is compared in the methods that have both. The methods disagree on it if two put it in opposite orders, each by more than any stated margin, and it's otherwise too close to tell if one is within that margin. Signs are counted likewise. A percentage is null where the mean size is within the margin. Agreement between methods doesn't show that they're right.", "quantities": [{"quantity": "W 4f7/2 binding energy from the clean face's vacuum level, in eV", "methods_and_checks": ["Plane-wave PAW DFT in VASP 6.6.1, as the difference of total energies with and without a core hole, corrected on a surface for the hole's periodic images. Each functional takes the same structure, which r²SCAN+rVV10 in our DFT code relaxed, mostly from a learned potential's proposal. Each element's binding energies are tied to one measured line, so the functionals' agreement on their size shows little, and it's their changes between members that test them. The runs have a frozen core, and on our test molecules r²SCAN's 2p shifts of Al, Si, P and S were on average 6 to 7% larger than all-electron PySCF's, by up to 0.6 eV, and some metals' were off by as large a share or more. A small shift whose initial- and final-state parts nearly cancel can be off by a larger one. A member with unlike atoms of an element gives the sort that its note names. Unless the quantity names an element, that atom can be of another element from one member to the next, as the one that binds comes first. Outside metals each face has its own zero, its vacuum level, so a change of binding energy between faces includes that of their potentials, and spectra wouldn't show it as it stands. Members can differ in their site and coverage, and their own records have the known errors."], "members": [{"member": "0", "note": "4f7/2 of W in F5W, bonded to 5 F, and to O of the surface; its own record has a doubt; its sort is unchecked against measurements. Its energy was slow to settle, probably as electrons drifted into a level that the hole pulls down, so every functional's value may include some or all of that transfer. Its values, but for PBEsol's, are from a second start, which stops sooner, with less transfer of electrons, and where a transfer is real the first may be the better.", "HSE06": 44.66, "PBEsol": 43.39}, {"member": "1", "note": "4f7/2 of W in F4W, bonded to 4 F, and to 2 O of the surface; its own record has a doubt; its sort is unchecked against measurements. Its energy was slow to settle, probably as electrons drifted into a level that the hole pulls down, so every functional's value may include some or all of that transfer.", "r²SCAN": 43.54, "HSE06": 44.15, "PBEsol": 42.9}]}, {"quantity": "F 1s binding energy from the clean face's vacuum level, in eV", "methods_and_checks": ["Plane-wave PAW DFT in VASP 6.6.1, as the difference of total energies with and without a core hole, corrected on a surface for the hole's periodic images. Each functional takes the same structure, which r²SCAN+rVV10 in our DFT code relaxed, mostly from a learned potential's proposal. Each element's binding energies are tied to one measured line, so the functionals' agreement on their size shows little, and it's their changes between members that test them. The runs have a frozen core, and on our test molecules r²SCAN's 2p shifts of Al, Si, P and S were on average 6 to 7% larger than all-electron PySCF's, by up to 0.6 eV, and some metals' were off by as large a share or more. A small shift whose initial- and final-state parts nearly cancel can be off by a larger one. A member with unlike atoms of an element gives the sort that its note names. Unless the quantity names an element, that atom can be of another element from one member to the next, as the one that binds comes first. Outside metals each face has its own zero, its vacuum level, so a change of binding energy between faces includes that of their potentials, and spectra wouldn't show it as it stands. Members can differ in their site and coverage, and their own records have the known errors."], "members": [{"member": "0", "note": "1s of F in F5W, bonded to W; its own record has a doubt; its sort is unchecked against measurements. Its energy was slow to settle, probably as electrons drifted into a level that the hole pulls down, so every functional's value may include some or all of that transfer.", "r²SCAN": 692.14, "HSE06": 692.2, "PBEsol": 692.07}, {"member": "1", "note": "1s of F in F4W, bonded to W; the mean of 2 at 691.43 and 2 at 691.90 in r²SCAN; its own record has a doubt; its sort is unchecked against measurements. At least one line's energy was slow to settle, probably as electrons drifted into a level that the hole pulls down, so every functional's value may include some or all of that transfer.", "r²SCAN": 691.67, "HSE06": 691.72, "PBEsol": 691.59}], "agreement": {"margin": 0.1, "all methods": {"on_each_member's_sign": {"agree": 2, "disagree": 0}, "on_each_pair's_order": {"agree": 1, "disagree": 0}}, "HSE06 against r²SCAN": {"on_each_member's_sign": {"agree": 2, "disagree": 0}, "on_each_pair's_order": {"agree": 1, "disagree": 0}, "mean_difference": 0.055, "mean_absolute_difference_as_percent_of_the_mean_size": 0.0, "mean_absolute_difference_in_changes_between_members_as_percent_of_their_mean_size": 2.1}, "PBEsol against r²SCAN": {"on_each_member's_sign": {"agree": 2, "disagree": 0}, "on_each_pair's_order": {"agree": 1, "disagree": 0}, "mean_difference": -0.075, "mean_absolute_difference_as_percent_of_the_mean_size": 0.0, "mean_absolute_difference_in_changes_between_members_as_percent_of_their_mean_size": 2.1}}}, {"quantity": "shift from the substrate's own line, of a surface atom that the species has changed, in eV", "methods_and_checks": ["Plane-wave PAW DFT in VASP 6.6.1, as the difference of total energies with and without a core hole, corrected on a surface for the hole's periodic images. Each functional takes the same structure, which r²SCAN+rVV10 in our DFT code relaxed, mostly from a learned potential's proposal. Each element's binding energies are tied to one measured line, so the functionals' agreement on their size shows little, and it's their changes between members that test them. The runs have a frozen core, and on our test molecules r²SCAN's 2p shifts of Al, Si, P and S were on average 6 to 7% larger than all-electron PySCF's, by up to 0.6 eV, and some metals' were off by as large a share or more. A small shift whose initial- and final-state parts nearly cancel can be off by a larger one. A member with unlike atoms of an element gives the sort that its note names. Unless the quantity names an element, that atom can be of another element from one member to the next, as the one that binds comes first. Outside metals each face has its own zero, its vacuum level, so a change of binding energy between faces includes that of their potentials, and spectra wouldn't show it as it stands. Members can differ in their site and coverage, and their own records have the known errors."], "members": [{"member": "0", "note": "1s of surface O bonded to Si, and to W of the species; its sort is unchecked against measurements", "r²SCAN": 0.65, "HSE06": 0.74, "PBEsol": 0.64}, {"member": "1", "note": "1s of surface O bonded to Si, and to W of the species; its sort is unchecked against measurements", "r²SCAN": 0.32, "HSE06": 0.41, "PBEsol": 0.32}], "agreement": {"margin": 0.1, "all methods": {"on_each_member's_sign": {"agree": 2, "disagree": 0}, "on_each_pair's_order": {"agree": 1, "disagree": 0}}, "HSE06 against r²SCAN": {"on_each_member's_sign": {"agree": 2, "disagree": 0}, "on_each_pair's_order": {"agree": 1, "disagree": 0}, "mean_difference": 0.09, "mean_absolute_difference_as_percent_of_the_mean_size": 18.6, "mean_absolute_difference_in_changes_between_members_as_percent_of_their_mean_size": 0.0}, "PBEsol against r²SCAN": {"on_each_member's_sign": {"agree": 2, "disagree": 0}, "on_each_pair's_order": {"agree": 1, "disagree": 0}, "mean_difference": -0.005, "mean_absolute_difference_as_percent_of_the_mean_size": 1.0, "mean_absolute_difference_in_changes_between_members_as_percent_of_their_mean_size": 3.0}}}]}